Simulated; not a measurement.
{"formula": "Ag2MgSiS4", "space_group": "I-4", "property": "Seebeck coefficient against doping and temperature", "of": {"carriers": "holes"}, "method": {"name": "Boltzmann equation at a constant relaxation time, on r²SCAN's bands with spin–orbit coupling", "program": "The DFT code and BoltzTraP2 26.3.1"}, "notes": ["BoltzTraP2 interpolated the bands from 201 k-points that symmetry leaves distinct, and misses further points near the edges by about 2 meV.", "Each mass is that of one parabolic band with as many holes and the same conductivity or Seebeck coefficient.", "The values without an axis are for grains of all orientations side by side.", "While one sign of carrier conducts, the coefficient depends on how the relaxation time changes with energy, and not on its length. The second set of values has scattering in proportion to the density of states, which in doped crystals missed measurements by more, nearly always falling short, and sometimes had the wrong sign.", "Doping only moves the Fermi level in the static crystal's bands, which is crude at 10²¹ per cm³. Phonon drag and polarons are left out, and whether the crystal can be so doped or so heated isn't calculated.", "The remaining notes are on the crystal's structure and ground state.", "r²SCAN puts Cu's and Ag's filled d levels too high, so such a compound's gap is typically 0.6 to 1.1 eV too narrow, and can close."], "caution": "Some of these results are doubtful; see the notes after them.", "structure": {"cell": {"a": 5.714, "c": 10.617}, "sites": [["Ag", "2a", 0, 0, 0], ["Ag", "2c", 0, 0.5, 0.25], ["Mg", "2b", 0, 0, 0.5], ["Si", "2d", 0, 0.5, 0.75], ["S", "8g", 0.2088, 0.276, 0.6348]], "relaxed_in": "r²SCAN", "starting_structure": "a calculated one from the Alexandria database"}, "values": {"net_doping_per_cm3": [1e+18, 1e+19, 1e+20, 1e+21], "seebeck_coefficient_microvolt_per_K": {"300 K": [644, 447, 258, 111], "600 K": [749, 551, 354, 169], "900 K": [790, 592, 394, 199]}, "seebeck_coefficient_with_scattering_by_density_of_states_microvolt_per_K": {"300 K": [545, 348, 165, 47], "600 K": [668, 470, 276, 111], "900 K": [735, 537, 340, 158]}, "seebeck_coefficient_by_axis_microvolt_per_K": {"a": {"300 K": [653, 456, 267, 118], "600 K": [756, 557, 361, 173], "900 K": [793, 594, 396, 200]}, "c": {"300 K": [604, 406, 214, 50], "600 K": [705, 507, 311, 137], "900 K": [771, 573, 376, 193]}}, "conductivity_over_relaxation_time_1e18_per_ohm_m_s": {"300 K": [0.019, 0.19, 1.8, 14], "600 K": [0.014, 0.14, 1.3, 12], "900 K": [0.011, 0.11, 1.1, 9.6]}, "conductivity_over_relaxation_time_by_axis_1e18_per_ohm_m_s": {"a": {"300 K": [0.023, 0.23, 2.2, 19], "600 K": [0.018, 0.18, 1.8, 16], "900 K": [0.014, 0.14, 1.4, 13]}, "c": {"300 K": [0.01, 0.1, 0.95, 4.7], "600 K": [0.0052, 0.051, 0.49, 3.5], "900 K": [0.0035, 0.035, 0.34, 2.9]}}, "fermi_level_below_the_valence_band_top_eV": {"300 K": [-0.12, -0.06, 0.0, 0.09], "600 K": [-0.32, -0.2, -0.08, 0.06], "900 K": [-0.54, -0.36, -0.18, 0.01]}, "conductivity_mass_in_electron_masses": {"300 K": [1.5, 1.5, 1.6, 2.0], "600 K": [2.1, 2.1, 2.1, 2.4], "900 K": [2.6, 2.6, 2.7, 2.9]}, "seebeck_mass_in_electron_masses": {"300 K": [3.2, 3.2, 3.4, 4.1], "600 K": [3.6, 3.6, 3.6, 3.7], "900 K": [3.3, 3.3, 3.3, 3.2]}, "highest_power_factor_over_relaxation_time_1e10_W_per_m_K2_s": {"300 K": 18, "600 K": 34, "900 K": 38}, "doping_at_that_power_factor_per_cm3": {"300 K": 7e+20, "600 K": 1e+21, "900 K": 1e+21}, "seebeck_coefficient_at_that_power_factor_microvolt_per_K": {"300 K": 128, "600 K": 172, "900 K": 199}, "gap_of_these_bands_eV": 2.24}, "ground_state": {"method": "r²SCAN", "program": "dft", "energy_above_hull_meV_per_atom": 6, "magnetic_order": "none"}, "notes_on_the_results": {"notes": ["The bands have a gap of 2.24 eV, against a gap of 2.26 eV without spin–orbit coupling.", "Within 0.3 eV of their top, the valence bands have maxima at a point near k = (0.56, 0.04, 0.01) (4 valleys, with one spin), at a point near k = (0.56, 0.04, 0.01) (4 valleys, with one spin, 0.02 eV lower), at the zone-boundary point k = (0.5, 0.5, 0.5) (2 valleys, with one spin, 0.18 eV lower) and at the zone-boundary point k = (0.5, 0.5, 0.5) (2 valleys, with one spin, 0.26 eV lower). Here k is in the reciprocal axes of the conventional cell. Valleys with a barrier of under 15 meV between them count as one. Where the coupling parts the spins, a valley that is named for a point may lie beside it.", "The highest power factor is sought among the dopings of 10¹⁷ to 10²¹ per cm³ that give the coefficient the carriers' own sign, and leave the Fermi level within 0.5 eV of the gap. At 900 K it is still rising at one of those limits."], "on_the_method": {"known_error": "In our only tests with gaps over 1 eV in r²SCAN, on three oxides and TiCoSb, whose gaps reach 2.2 eV, it fell short of all 14 measured coefficients, typically by a third."}}, "run_times": {"this_property": ["r²SCAN+SOC single point with band energies, 3 runs (8 atoms, 4×4×4 k-mesh): from 9 s (bands at 24 k-points) to 34 s (bands at 178 k-points) on 16 vCPUs (AMD EPYC), summing to 55 s.", "BoltzTraP2, band interpolation and Boltzmann transport (8 atoms, 14 bands, 201 irreducible k-points): 5 s on 4 vCPUs (AMD EPYC).", "BoltzTraP2, band interpolation and search for valleys (8 atoms, 14 bands, 201 irreducible k-points): 3 s on 4 vCPUs (AMD EPYC).", "Together these used 15 vCPU-minutes."]}}